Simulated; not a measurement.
{"formula": "ZnInAsSe", "space_group": "R3m", "property": "effective masses", "method": {"name": "r²SCAN+rVV10 without spin–orbit coupling or phonons, as the bare bands' conductivity masses, averaged over each edge's carriers at 300 K", "program": "The DFT code and BoltzTraP2 26.3.1", "known_error": "In our tests against HSE06 with spin–orbit coupling, r²SCAN's mean masses were 8% off for the electrons of 12 semiconductors and 13% off for the holes of nine, which were mostly too light."}, "notes": ["A carrier's mass is the harmonic mean over directions.", "The distance to the next band is the least at one k-point, among the states within 0.1 eV of the edge.", "Spin–orbit coupling on its heavy atoms can change the masses markedly.", "Spin–orbit coupling splits a degenerate valence top, and can make the holes' density-of-states mass lighter."], "caution": "The crystal's structure or ground state is in some doubt; see the notes after the results.", "structure": {"cell": {"a": 4.173, "c": 20.275}, "sites": [["Zn", "3a", 0, 0, 0], ["In", "3a", 0, 0, 0.4971], ["As", "3a", 0, 0, 0.1193], ["Se", "3a", 0, 0, 0.628]], "relaxed_in": "r²SCAN+rVV10", "starting_structure": "a calculated one from the Alexandria database"}, "values": {"electron_mass_mₑ": 0.076, "electron_masses_by_direction_mₑ": {"in the ab plane": 0.071, "along c": 0.089}, "electron_density_of_states_mass_mₑ": 0.07, "effective_density_of_conduction_states_at_300_K_per_cm3": 4.6e+17, "conduction_bottom_at": "Γ", "distance_to_the_next_conduction_band_eV": 1.2, "hole_mass_mₑ": 0.42, "hole_masses_by_direction_mₑ": {"in the ab plane": 0.3, "along c": 1.9}, "hole_density_of_states_mass_mₑ": 1.0, "effective_density_of_valence_states_at_300_K_per_cm3": 2.6e+19, "valence_top_at": "Γ", "distance_to_the_next_valence_band_eV": 0.0}, "ground_state": {"method": "r²SCAN+rVV10", "program": "dft", "energy_above_hull_meV_per_atom": 49, "magnetic_order": "none"}, "notes_on_the_results": {"notes": ["Two bands meet at the valence top.", "The remaining notes are on the crystal's structure and ground state.", "At its size, the gap in r²SCAN+rVV10 is typically 20 to 40% too narrow, by our tests, and can be under half the real one."]}, "run_times": {"this_property": ["r²SCAN+rVV10 single point with band energies, 6 runs (4 atoms, 256 k-points): from 11 s (bands at 58 k-points) to 21 s (bands at 195 k-points) on 4 vCPUs, summing to 1.8 min.", "BoltzTraP2, band interpolation and Boltzmann transport (4 atoms, 4 bands, 577 irreducible k-points): 25 s on 4 vCPUs (Intel Xeon).", "Together these used 8.9 vCPU-minutes."]}}